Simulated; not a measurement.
{"material": "amorphous SiO₂", "defect": "Ag in place of Si", "method": "These results are calculated by density functional theory, in the hybrid HSE06 unless a key names another functional. The film is modelled by 6 periodic cells, with no surface, which were chosen from 12 for a low energy, a wide gap and few dangling bonds. First the learned potential PET-MAD-S 1.6 quenched them from the melt at about 80 K/ps, with springs to keep hot anions from pairing. r²SCAN then aged each by keeping whichever of over 100 local disturbances lowered it, and r²SCAN+rVV10 relaxed it to zero stress. Plain r²SCAN then relaxed its atoms once more. Each site is a random Si atom of a cell. The film only relaxes about the defect, and isn't melted or annealed with it, so an impurity that was there during growth may be bonded otherwise. Our plane-wave PAW DFT code relaxed each charge at fixed volume and spin, first in r²SCAN (500 eV) from distorted starts and from the neighbouring charges' structures, and then in HSE06 (450 eV) from the best of those, at the k-point (¼, ¼, ¼), with Γ too for the band edges. Spin–orbit coupling and zero-point motion are left out. Charged cells have Kumagai and Oba's correction, and vertical levels that of Gake et al., both in our own code, with the film's dielectric constants from perturbation theory in r²SCAN, at Γ in one to three of its cells. A carrier that is trapped away from the defect gets a point charge of its own, even in a neutral cell. Where such a neutral has one pair and no spin, the defect's point charge is shifted by the dipole of the ions' moves. With a distant carrier the correction is rough, and can be off by more than the error stated below.", "known_error": "In our tests, mostly on vacancies, H and main-group guests in oxides and nitrides, a site's thermodynamic level in HSE06 moved by 0.05 eV in VASP at the same structures (root mean square), by 0.2 in a cell four times as large, and by 0.2 with 60% more starts, which moved a mean of six sites by 0.1. Most hardly moved, and a few by 1 eV or more. Those starts moved HSE06's vertical levels by 0.4 eV, and formation energies in both HSE06 and r²SCAN by 0.2, apart from two sites in Si₃N₄. Where we compared them, HSE06's gaps of such cells lay from about 1.5 eV under measured ones (SiO₂ and AlN) to about 1 over (Nb₂O₅), so whether a level near an edge is in a real film's gap isn't settled.", "check_against_measurements": "In HSE06, eleven vertical levels in amorphous oxides were 0.9 eV from measured absorption, photoemission and detrapping energies (root mean square), which misses our bar of 0.6, though an absorption also has the attraction that these leave out. The error in a change was 1.2 eV, against 2.1 for predicting none. HSE06's thermodynamic levels in two silicate glasses failed against redox potentials in melts: under 80% of pairs were in order, and changes were worse than predicting none. A melt compensates each charge and these cells don't, and the errors follow the defect's charge, by about 1 eV for each unit.", "warnings": ["Some of these results are doubtful; see the notes after them."], "definitions": "A level is the Fermi level at which two relaxed charges are equal in energy, whatever barrier lies between them. A vertical level keeps the atoms of its first charge, and has no attraction between electron and hole. Each method's edges are its own highest filled and lowest empty levels of the same cell with nothing added. They can be tail states, and they and the film's own traps can lie on the miscoordinated atoms that a fast quench leaves. U is the level at which a charge gains an electron less that at which it loses one. It is given only at sites where every carrier is on or beside the defect, and the spin on the Ag changes in both steps with no bond between anions made or broken, so its mean needn't be the difference of the mean levels. A carrier counts as spread if under about half of it lies in a sphere of 15 atoms' volume. So small a cell can't hold a shallow, hydrogen-like state. A state with no unpaired electron is spin-restricted. Some vertical levels' final states were also tried with two unpaired electrons, of parallel or opposed spins, and the lowest that is on or beside the defect counts. Each method has its own state of each charge, which is the lowest that it found before any correction, except that one with a spread carrier has to be 0.7 eV lower to count, and one with a carrier trapped elsewhere 0.5 eV. Charges that weren't tried can be lower, as the film itself can trap further carriers. A bond is any contact within 0.45 Å of the covalent radii's sum that no third atom bridges at over 80°. But two cations, or two anions, that have two N or O neighbours in common count as bonded only if they share a filled orbital near the gap. Formation energies have the Fermi level at the method's own valence edge, and exchange atoms with fcc Ag and Si. They leave out what the glass itself gained, where undoing the defect shows a gain. If the Ag held all the change, its formal valence would be the charge plus 4. An atom's spin or share is that in its Voronoi cell. Where a state lists contacts between the film's cations, two that have an N or O neighbour in common appear only if they share a filled orbital near the gap. A real bond can be missing from that list.", "charges_tried": ["0", "−1", "−2"], "charges_left_out_as_too_large_for_the_cell": ["−3"], "site": "4 of 6", "place_angstrom": [10.6, 9.87, 1.92], "bonds_of_the_Si_that_was_there_in_r2scan": "O at 1.62, O at 1.62, O at 1.63, O at 1.65 Å", "the_host_cells_atoms_by_number_of_bonds_in_r2scan": {"O": {"2": 72}, "Si": {"4": 36}}, "structure_before_relaxing_made_from_the_r2scan_host": {"lattice_angstrom": [[11.41, 0.223, 0.147], [0.223, 12.046, -0.093], [0.147, -0.094, 12.041]], "positions_angstrom": {"O1": [6.45, 6.72, 9.76], "O2": [2.23, 5.91, 9.3], "O3": [4.02, 2.93, 5.45], "O4": [10.4, 8.56, 7.47], "O5": [5.74, 7.65, 3.22], "O6": [7.11, 5.96, 4.76], "O7": [0.32, 7.21, 5.34], "O8": [8.82, 6.35, 10.98], "O9": [1.37, 2.46, 5.57], "O10": [2.19, 7.84, 0.59], "O11": [10.82, 7.59, 9.81], "O12": [8.54, 3.82, 3.38], "O13": [9.56, 9.75, 0.67], "O14": [0.62, 6.13, 2.06], "O15": [2.11, 3.49, 10.1], "O16": [2.99, 0.72, 0.73], "O17": [9.32, 1.79, 11.4], "O18": [7.53, 3.39, 10.34], "O19": [2.1, 5.39, -0.1], "O20": [8.38, 8.29, 9.2], "O21": [4.98, 0.57, 4.84], "O22": [0.73, 9.84, 1.33], "O23": [10.17, 10.09, 9.67], "O24": [11.16, 5.97, 7.54], "O25": [3.62, 11.52, 2.97], "O26": [10.0, 3.88, 6.52], "O27": [7.49, 8.54, 4.92], "O28": [10.43, 8.42, 2.69], "O29": [8.2, 3.86, 0.78], "O30": [3.13, 5.92, 2.19], "O31": [2.86, -0.24, 10.22], "O32": [2.95, 11.1, 7.57], "O33": [11.42, 5.29, 10.76], "O34": [10.65, 7.32, 0.34], "O35": [8.27, 2.16, 5.46], "O36": [7.47, 8.48, 11.68], "O37": [3.11, 10.21, 0.08], "O38": [9.35, 5.94, 2.15], "O39": [6.85, 1.59, 12.06], "O40": [8.44, 2.44, 8.03], "O41": [0.8, 11.22, 8.96], "O42": [5.89, 10.27, 3.75], "O43": [2.76, 7.3, 4.4], "O44": [5.35, 11.64, 11.32], "O45": [9.19, 6.81, 5.99], "O46": [11.1, 11.71, 11.49], "O47": [2.26, 4.69, 4.49], "O48": [6.73, 4.58, 8.16], "O49": [2.59, 4.38, 7.09], "O50": [1.54, 11.88, 5.49], "O51": [7.61, 9.15, 2.22], "O52": [5.39, 0.44, 1.81], "O53": [3.8, 2.08, 2.99], "O54": [6.28, 2.6, 3.87], "O55": [11.81, 1.99, 10.95], "O56": [10.29, 11.2, 2.79], "O57": [11.46, 3.49, 8.66], "O58": [3.84, 10.42, 5.31], "O59": [6.74, 5.4, 2.25], "O60": [1.11, 9.35, 10.81], "O61": [11.14, 1.33, 4.03], "O62": [2.44, 7.03, 6.97], "O63": [10.72, 1.42, 1.46], "O64": [1.68, 9.3, 5.96], "O65": [4.7, 5.42, 4.09], "O66": [1.8, 1.4, 8.53], "O67": [9.22, 4.8, 8.84], "O68": [4.54, 5.96, 8.07], "O69": [8.6, 1.27, 3.06], "O70": [7.46, 11.13, 0.4], "O71": [6.77, 7.05, 7.12], "O72": [10.57, 1.37, 6.57], "Si73": [7.89, 2.45, 3.93], "Si74": [8.23, 4.77, 2.11], "Si75": [3.82, 0.72, 2.11], "Si76": [6.12, 0.23, 0.39], "Si77": [1.97, 6.35, 1.17], "Si78": [8.0, 2.65, 11.69], "Si79": [2.95, 5.78, 7.85], "Si80": [3.76, 11.54, 11.54], "Si81": [0.41, 1.15, 5.37], "Si82": [2.25, 11.88, 8.77], "Si83": [7.95, 3.77, 8.85], "Si84": [1.83, 7.72, 5.65], "Si85": [2.46, 10.69, 6.08], "Si86": [10.61, 7.2, 6.61], "Si87": [1.05, 2.46, 9.49], "Si88": [10.56, 6.99, 1.92], "Si89": [4.66, 11.19, 4.19], "Si90": [10.52, 4.55, 7.9], "Si91": [2.54, 3.59, 5.66], "Si92": [7.95, 9.63, 0.71], "Si93": [9.93, 8.66, 9.0], "Si94": [10.43, 6.55, 10.97], "Si95": [10.15, 0.79, 2.86], "Si96": [11.5, 10.68, 10.33], "Si97": [6.05, 6.09, 3.54], "Si98": [10.74, 1.23, 11.89], "Si99": [1.75, 9.32, 0.18], "Si100": [3.17, 5.84, 3.8], "Si101": [6.7, 8.92, 3.54], "Si102": [7.73, 7.46, 10.43], "Si103": [1.66, 4.98, 10.49], "Si104": [4.8, 2.09, 4.31], "Si105": [9.32, 2.41, 6.65], "Si106": [7.63, 7.13, 5.74], "Si107": [6.13, 6.09, 8.27], "Ag108": [10.6, 9.87, 1.92]}}, "gap_in_hse06_ev": 7.47, "gap_in_r2scan_ev": 6.37, "levels": [{"charges": "0/−1", "above_valence_edge_in_hse06_ev": 2.57, "below_conduction_edge_in_hse06_ev": 4.9, "above_valence_edge_in_r2scan_ev": 1.75, "notes_on_hse06": ["Here the spin changes on the atoms beside the Ag, and hardly on the Ag itself."]}, {"charges": "−1/−2", "above_valence_edge_in_hse06_ev": 4.27, "below_conduction_edge_in_hse06_ev": 3.21, "above_valence_edge_in_r2scan_ev": 3.64}], "vertical_levels": [{"from_charge": "0", "to_charge": "−1", "above_valence_edge_in_hse06_ev": 3.93, "below_conduction_edge_in_hse06_ev": 3.55}, {"from_charge": "−1", "to_charge": "0", "above_valence_edge_in_hse06_ev": 1.31, "below_conduction_edge_in_hse06_ev": 6.17}, {"from_charge": "−1", "to_charge": "−2", "above_valence_edge_in_hse06_ev": 5.76, "below_conduction_edge_in_hse06_ev": 1.71}, {"from_charge": "−2", "to_charge": "−1", "above_valence_edge_in_hse06_ev": 3.18, "below_conduction_edge_in_hse06_ev": 4.29}], "states_in_hse06": [{"charge": "0", "unpaired_electrons": 1, "carriers": "on or beside the defect", "lowest_of_the_charges_tried_at_fermi_levels": "below 2.57 eV", "formation_energy_in_r2scan_ev": 11.84, "bonds_of_the_added_Ag": "O at 1.89, O at 1.95, O at 1.97 Å", "atoms_with_most_spin": [{"atom": "O13", "spin": 0.85, "from_the_added_atom_angstrom": 2.6, "bonds": "Si at 1.66 Å"}], "other_minima": [{"uncorrected_energy_over_this_in_hse06_ev": 0.09, "unpaired_electrons": 1}, {"uncorrected_energy_over_this_in_hse06_ev": 0.28, "unpaired_electrons": 1}, {"uncorrected_energy_over_this_in_hse06_ev": 0.48, "unpaired_electrons": 3}], "unpaired_electrons_tried_in_either_method": [1, 3], "starts": {"HSE06": 7, "r²SCAN": 21}, "largest_force_ev_per_angstrom": 0.023, "relaxed_positions_of_atoms_that_moved_over_0.15_angstrom": {"O1": [6.49, 6.56, 9.8], "O2": [2.23, 6.01, 9.14], "O4": [10.16, 8.5, 7.53], "O5": [5.69, 7.76, 3.39], "O7": [0.3, 7.19, 5.54], "O10": [1.92, 7.84, 0.66], "O11": [10.82, 7.73, 9.87], "O12": [8.39, 3.97, 3.45], "O13": [9.46, 9.47, 0.41], "O14": [0.61, 5.66, 1.61], "O16": [3.13, 0.63, 0.65], "O17": [9.53, 2.35, 11.44], "O18": [7.36, 3.25, 10.32], "O19": [2.43, 5.54, -0.34], "O20": [8.3, 8.4, 9.46], "O22": [1.1, 10.04, 1.82], "O24": [11.06, 5.94, 7.7], "O25": [3.86, 11.45, 2.86], "O27": [7.56, 8.52, 5.06], "O28": [10.64, 7.78, 2.97], "O29": [7.69, 3.71, 0.87], "O31": [3.09, -0.36, 10.14], "O33": [11.57, 5.45, 10.79], "O34": [10.53, 7.42, 0.39], "O36": [7.27, 8.13, 11.9], "O38": [9.34, 5.66, 1.84], "O39": [7.24, 1.18, 11.83], "O41": [0.87, 11.26, 9.21], "O42": [6.07, 10.34, 3.88], "O43": [2.58, 7.3, 4.28], "O44": [5.46, 11.4, 11.36], "O46": [10.73, 11.94, 11.45], "O49": [2.61, 4.49, 6.97], "O51": [7.76, 8.97, 2.39], "O52": [5.55, 0.58, 1.7], "O55": [12.0, 1.97, 10.99], "O56": [10.16, 11.49, 2.8], "O59": [6.69, 5.6, 2.28], "O60": [0.83, 9.56, 11.21], "O61": [11.2, 1.55, 4.01], "O62": [2.62, 7.16, 6.87], "O63": [10.85, 1.61, 1.44], "O64": [1.63, 9.35, 5.81], "O67": [9.2, 4.6, 8.95], "O69": [8.66, 1.51, 2.97], "O70": [7.43, 10.83, 0.58], "O71": [6.88, 7.02, 7.23], "Si74": [8.04, 4.74, 2.07], "Si75": [3.96, 0.7, 2.03], "Si76": [6.26, 0.04, 0.37], "Si77": [2.0, 6.28, 1.02], "Si79": [3.02, 5.87, 7.74], "Si80": [3.85, 11.4, 11.51], "Si83": [7.9, 3.63, 8.85], "Si86": [10.54, 7.14, 6.73], "Si88": [10.6, 6.66, 1.83], "Si92": [7.86, 9.31, 0.81], "Si93": [9.84, 8.74, 9.09], "Si95": [10.22, 1.02, 2.82], "Si96": [11.36, 10.82, 10.49], "Si98": [10.77, 1.44, 11.89], "Si99": [1.67, 9.41, 0.43], "Si101": [6.77, 8.92, 3.69], "Si102": [7.7, 7.34, 10.53], "Si103": [1.78, 5.09, 10.37], "Ag108": [10.76, 9.7, 2.68]}}, {"charge": "−1", "unpaired_electrons": 0, "carriers": "on or beside the defect", "lowest_of_the_charges_tried_at_fermi_levels": "above 2.57 eV and below 4.27 eV", "formation_energy_in_r2scan_ev": 13.58, "correction_included_in_hse06_ev": 0.28, "bonds_of_the_added_Ag": "O at 1.91, O at 1.94, O at 2.03, O at 2.05 Å", "other_minima": [{"uncorrected_energy_over_this_in_hse06_ev": 0.12, "unpaired_electrons": 2}], "unpaired_electrons_tried_in_either_method": [0, 2], "starts": {"HSE06": 2, "r²SCAN": 20}, "largest_force_ev_per_angstrom": 0.01, "relaxed_positions_of_atoms_that_moved_over_0.15_angstrom": {"O1": [6.52, 6.59, 9.83], "O2": [2.25, 6.01, 9.15], "O4": [10.3, 8.57, 7.59], "O5": [5.57, 7.73, 3.54], "O6": [7.01, 5.99, 4.91], "O7": [0.31, 7.15, 5.53], "O12": [8.41, 3.99, 3.45], "O13": [9.42, 9.31, 0.72], "O14": [0.72, 5.67, 1.84], "O15": [2.22, 3.54, 9.91], "O17": [9.51, 2.4, 11.35], "O18": [7.31, 3.28, 10.33], "O19": [2.3, 5.45, -0.32], "O20": [8.37, 8.35, 9.42], "O22": [1.32, 9.88, 2.08], "O23": [10.17, 10.15, 9.84], "O24": [11.05, 5.96, 7.7], "O25": [3.8, 11.52, 2.91], "O27": [7.48, 8.55, 5.1], "O28": [10.67, 7.89, 2.84], "O29": [7.72, 3.78, 0.87], "O31": [3.08, -0.37, 10.16], "O32": [2.71, 10.94, 7.58], "O33": [11.53, 5.29, 10.6], "O34": [10.87, 7.18, 0.31], "O36": [7.28, 8.24, 11.85], "O38": [9.41, 5.68, 1.85], "O39": [7.24, 1.24, 11.91], "O41": [0.86, 11.18, 9.34], "O42": [5.98, 10.35, 3.93], "O43": [2.6, 7.22, 4.26], "O44": [5.47, 11.52, 11.34], "O46": [10.75, 12.03, 11.53], "O47": [2.21, 4.62, 4.35], "O49": [2.59, 4.49, 6.96], "O51": [7.53, 8.92, 2.41], "O52": [5.5, 0.64, 1.73], "O55": [11.98, 2.05, 10.96], "O56": [10.28, 11.58, 2.31], "O59": [6.74, 5.67, 2.33], "O60": [0.87, 9.64, 11.48], "O61": [11.18, 1.49, 3.98], "O62": [2.62, 7.14, 6.85], "O63": [10.79, 1.89, 1.43], "O64": [1.64, 9.3, 5.75], "O67": [9.21, 4.59, 8.99], "O69": [8.65, 1.5, 3.0], "O70": [7.35, 10.86, 0.65], "O71": [6.83, 7.07, 7.27], "Si76": [6.25, 0.08, 0.42], "Si77": [2.03, 6.25, 1.06], "Si79": [3.02, 5.86, 7.74], "Si80": [3.87, 11.43, 11.54], "Si86": [10.56, 7.19, 6.76], "Si88": [10.7, 6.66, 1.82], "Si92": [7.86, 9.35, 0.89], "Si93": [9.92, 8.73, 9.16], "Si95": [10.21, 1.06, 2.72], "Si96": [11.37, 10.81, 10.69], "Si97": [5.99, 6.16, 3.67], "Si98": [10.76, 1.55, 11.88], "Si99": [1.81, 9.4, 0.63], "Si101": [6.65, 8.92, 3.74], "Si103": [1.75, 5.03, 10.33], "Ag108": [10.72, 9.73, 2.23]}}, {"charge": "−2", "unpaired_electrons": 1, "carriers": "on or beside the defect", "lowest_of_the_charges_tried_at_fermi_levels": "above 4.27 eV", "formation_energy_in_r2scan_ev": 17.22, "correction_included_in_hse06_ev": 1.33, "bonds_of_the_added_Ag": "O at 2.00, O at 2.06, O at 2.16, O at 2.40 Å", "atoms_with_most_spin": [{"atom": "Ag108", "spin": 0.56}, {"atom": "O22", "spin": 0.15, "from_the_added_atom_angstrom": 2.2, "bonds": "Si at 1.57, Ag at 2.16 Å"}, {"atom": "O28", "spin": 0.12, "from_the_added_atom_angstrom": 2.1, "bonds": "Si at 1.56, Ag at 2.06 Å"}], "unpaired_electrons_tried_in_either_method": [1], "starts": {"HSE06": 1, "r²SCAN": 21}, "largest_force_ev_per_angstrom": 0.036, "relaxed_positions_of_atoms_that_moved_over_0.15_angstrom": {"O5": [5.72, 7.75, 3.38], "O9": [1.37, 2.55, 5.7], "O10": [2.12, 7.67, 0.41], "O12": [8.37, 3.92, 3.43], "O13": [9.52, 9.38, 0.43], "O14": [0.71, 5.76, 1.96], "O15": [2.13, 3.49, 9.89], "O16": [3.05, 0.55, 0.66], "O17": [9.4, 2.26, 11.38], "O18": [7.33, 3.38, 10.3], "O19": [2.19, 5.23, -0.22], "O22": [1.31, 9.61, 1.97], "O25": [3.81, 11.44, 2.91], "O28": [10.18, 7.63, 2.95], "O29": [7.6, 3.65, 0.88], "O31": [3.02, -0.37, 10.13], "O32": [2.59, 10.95, 7.57], "O33": [11.48, 5.31, 10.59], "O34": [10.84, 7.12, 0.38], "O36": [7.26, 8.3, 11.8], "O37": [3.15, 10.02, 0.01], "O38": [9.48, 5.38, 1.67], "O39": [7.0, 1.27, 11.71], "O41": [0.76, 11.21, 9.39], "O42": [5.99, 10.31, 3.96], "O44": [5.4, 11.4, 11.29], "O46": [10.71, 11.93, 11.62], "O49": [2.65, 4.54, 6.98], "O50": [1.48, 11.98, 5.4], "O52": [5.48, 0.54, 1.67], "O56": [10.61, 11.56, 2.89], "O59": [6.81, 5.64, 2.26], "O60": [0.86, 9.52, 11.34], "O61": [11.14, 1.78, 4.04], "O62": [2.52, 7.19, 6.94], "O63": [10.73, 1.79, 1.47], "O64": [1.59, 9.33, 5.71], "O69": [8.62, 1.42, 3.03], "O70": [7.46, 10.95, 0.46], "Si74": [8.1, 4.67, 2.03], "Si76": [6.19, 0.05, 0.3], "Si77": [1.99, 6.21, 1.05], "Si78": [7.86, 2.61, 11.62], "Si79": [3.0, 5.91, 7.79], "Si80": [3.8, 11.34, 11.5], "Si82": [2.14, 11.76, 8.88], "Si85": [2.32, 10.74, 6.0], "Si88": [10.6, 6.56, 1.88], "Si92": [8.0, 9.44, 0.72], "Si95": [10.24, 1.04, 2.86], "Si96": [11.28, 10.73, 10.71], "Si98": [10.68, 1.46, 11.93], "Si99": [1.76, 9.26, 0.51], "Ag108": [10.62, 9.59, 2.55]}}], "notes_on_the_results": {"warnings": ["HSE06 often shares a hole between two O in silica, as at five of our six sites of Al there, where spin resonance finds it on one."]}}